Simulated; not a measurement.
{"property": "capture of carriers at a defect's level", "host": "β-Si₃N₄", "formula": "Si3N4", "space_group": "P6_3/m", "defect": "B on a site of Si next to O on a site of N", "symbol": "B_Si–O_N", "level": "(0/-1)", "lies_on": "site 1 of N's 2 kinds (3 Si at a mean 1.73 Å in the crystal)", "series": ["Capture at the levels of B_Si–O_N in β-Si₃N₄", "Capture at the (0/-1) level of B_Si in β-Si₃N₄, alone and with a neighbouring defect", "Capture at the (0/-1) level of O_N in β-Si₃N₄, alone and with a neighbouring defect"], "method": "Every value is calculated by DFT, and not measured, in our plane-wave PAW DFT code. Each is under its method's name: the screened hybrid HSE06; DD-r²SCAN, which is r²SCAN with a share of 1/ε∞ = 0.248 of unscreened exact exchange; the middle-range hybrid HISS; or plain r²SCAN, whose gap is too narrow. The cell has 168 sites, on r²SCAN's lattice, with one mean-value k-point and smooth cutoffs centred on 510 eV (HSE06 and HISS) and 540 eV (DD-r²SCAN and r²SCAN). Each charge's start came from a search of many sites, shapes and spins in r²SCAN and HSE06, on an earlier build. HSE06 relaxed those starts. To find two states that a downhill path joins, one charge's structure is then given the other charge and relaxed. Each method relaxed both states at those spins, and followed each along the line through the minima, with closed shells kept unpolarised. Lower electronic states were searched for at both minima's structures, and not at the other points. The points take a looser SCF tolerance than the default, which moved a test's energy by under 0.2 meV. Where the carrier leaves its orbital on the defect, the difference of the two curves is extended as a straight line. Levels have Kumagai and Oba's correction (Phys. Rev. B 89, 195205), and count from that method's own band edges. The ions beyond the cell are added, as a second vibration that a point charge displaces, to the relaxation energies, Huang–Rhys factors, light, barriers and cross-sections. Cross-sections follow Alkauskas, Yan and Van de Walle (Phys. Rev. B 90, 075202), on each method's anharmonic curves. All take HSE06's electron–phonon coupling with the bands within 26 meV of the edge, uncorrected for the cell's charge, and a point charge's Sommerfeld factor at HSE06's harmonic mean mass. That analysis is by our own code. There is no spin–orbit coupling, dispersion term, vibrational entropy or narrowing of the gap by vibrations.", "lab_check": {"result": "This kind missed most of the marks that were set before it was compared with measurements. Only its levels passed. The figures are HSE06's, mostly for Si, Ge and GaN, and no gate oxide or silicon nitride was checked.", "levels": "Passed in HSE06 and DD-r²SCAN, and missed in the other two. 55 of 57 were found, and missed by 0.13 eV on average (10% of the gap), and by up to 0.67. DD-r²SCAN's missed by 0.13, HISS's by 0.18 and r²SCAN's by 0.28. Differences within a host missed by 0.14 eV, which is 90% of their mean size, though those over 0.2 eV had the right sign in 93% of pairs. The only three in oxides (Ga₂O₃ and ZnO) were all about 0.4 eV too shallow (34 to 71% of their depth). HSE06's gaps of GaN and AlN are 8% too narrow, and the other hybrids' 5 to 16% too wide. Oxides' gaps may be further off.", "relaxation_energies": "Missed. 20 were too large by 0.17 eV on average (53% of the measured mean), as an offset and not a factor, and the other hybrids' were larger still. In GaN about 0.07 eV of that comes from how the measured ones are defined. Changes within a host were good to 28%, and those over 0.1 eV had the right sign in 96% of pairs. Ten phonon energies were 37% too low, largely as they leave out the ions beyond the cell.", "light": "Missed. All 16 energies were too low, by 0.45 eV on average (17%; DD-r²SCAN's missed by 12% and HISS's by 11%) and by up to 1.3 in ZnO, though changes over 0.2 eV within a host all had the right sign. Ten widths in GaN were within 11% on average, but their order was unreliable.", "cross_sections": "Missed badly. 30 of 44 got a value. The 16 that release under three times their relaxation energy were off by a median factor of 10, and by up to 10⁵. The other 14 were off by a median factor of about 6,000, and by up to 10¹⁰ or more, nearly all too low, as were all 7 at attractive centres.", "barriers": "Missed. The cross-sections' own had a value for only 11, which missed by 0.02 eV on average, or as much as their size. Of the 16 classical barriers on the curves, 8 were under 0.1 eV, and the rest were 0.12 to 2.3 eV. So a high barrier or a small cross-section here doesn't show that the real capture is slow."}, "known_error": "A random sample, of 69 levels of 25 defects, was repeated in HSE06 in a cell about twice as large, at one k-point. In gaps over 2 eV the levels moved by 0.3% of the gap on average, the relaxation energies by 1.5% of their mean and the barriers by 5% of theirs. In narrower gaps those were 1.3%, 7% and 27%, the last mostly in a few cases. Cross-sections typically moved under twofold, but at worst by over 10⁵ (in Ge). By the later, fuller set of those repeats, about one in nine distances between the minima, and one in seven Huang–Rhys factors, moved by 10% or more. Searching 26 crossings in all coordinates changed their barriers by about 20% of their mean, and lowered 5 by over 0.1 eV. In a small cell, VASP's HSE06 repeated 172 sums of the two relaxation energies to 0.3% of their mean in the wider gaps, and to 0.5% in the narrower. In one more it ended in another electronic state, and was 55% higher. A barrier that rests on an extended curve is rough. Searching 61 defects again, with three times the random moves, found a lower state at 7 of their 183 stable charges (4%).", "definitions": "Q is the mass-weighted distance along the straight line from the higher charge's minimum (x = 0) to the lower's (x = 1). A charge's relaxation energy is its energy at the other's structure above its own minimum. Its phonon energy is from the cell's curvature along Q about that minimum, and its Huang–Rhys factor counts the phonons in its relaxation. A barrier on the curves is the least classical energy at which the two states meet, with the carrier at its band's edge. Tunnelling or a crossing off the line can make a real activation energy far lower, and a repulsive centre's field adds to it. Marcus's is (released − λ)²/4λ, for the mean relaxation energy λ, where the two are within twofold. A capture is inverted if it releases more than the final charge's relaxation energy. Light's energies are vertical ones, between the level and that band's edge. They're given where they lie in the gap and both charges keep the carrier on the defect, and don't show that it glows. A width is at half height, for a Gaussian. It takes one vibration along the line for all those in the cell, and so is narrower than they would give wherever soft and stiff ones both take part. A cross-section is for direct capture by many phonons alone, into one final structure, and is the coefficient over √(3kT/m), with the density-of-states mass. It leaves out capture through excited or hydrogen-like states, other vibrations, Auger capture and light, so a real one can be far larger. The carrier is taken to be in its band, though many oxides trap holes by themselves. A host's atom between the sites, with an empty site beside it, has sometimes just swung aside by about 1 Å, with its bonds whole. A small v is a vacancy.", "notes_with_values_in_HSE06_unless_they_name_another_method": ["Some of these results are doubtful; see the notes after them."], "band_gap_eV": {"HSE06": 5.77, "DD-r²SCAN": 6.95, "HISS": 6.62, "r²SCAN": 4.99}, "level_above_valence_band_eV": {"HSE06": 5.62, "DD-r²SCAN": 6.15, "HISS": 6.23, "r²SCAN": 4.88}, "distance_between_the_minima_u½Å": {"HSE06": 1.35, "DD-r²SCAN": 1.39, "HISS": 1.36, "r²SCAN": 1.38}, "longest_move_of_an_atom_Å": {"HSE06": 0.34, "DD-r²SCAN": 0.36, "HISS": 0.35, "r²SCAN": 0.35}, "part_of_each_relaxation_energy_from_ions_beyond_the_cell_eV": 0.21, "states": [{"charge": 0, "net_spin_μB": 0, "structure_in_HSE06": "One B lies 0.62 Å from a 4-fold site of Si, with 3 N at 1.47 to 1.50 Å. One O lies on a 3-fold site of N, with 2 Si at 1.64 to 1.65 Å. Those two atoms are 2.56 Å apart.", "relaxation_energy_eV": {"HSE06": 1.44, "DD-r²SCAN": 1.63, "HISS": 1.62, "r²SCAN": 1.44}, "phonon_energy_meV": {"HSE06": 74, "DD-r²SCAN": 77, "HISS": 78, "r²SCAN": 72}, "Huang_Rhys_factor": {"HSE06": 18.0, "DD-r²SCAN": 20.0, "HISS": 20.0, "r²SCAN": 19.0}}, {"charge": -1, "net_spin_μB": 1, "structure_in_HSE06": "One B lies 0.96 Å from a 4-fold site of Si, with 3 N at 1.53 to 1.58 Å. One O lies on a 3-fold site of N, with 2 Si at 1.63 Å. Those two atoms are 2.91 Å apart.", "relaxation_is_a_rough_one_from_an_extended_curve_in": "HSE06", "relaxation_energy_eV": {"HSE06": 0.76, "DD-r²SCAN": 0.92, "HISS": 0.89, "r²SCAN": 0.68}, "phonon_energy_meV": {"HSE06": 64, "DD-r²SCAN": 70, "HISS": 71, "r²SCAN": 63}, "Huang_Rhys_factor": {"HSE06": 10.0, "DD-r²SCAN": 12.0, "HISS": 11.0, "r²SCAN": 9.1}}], "electron_capture": {"reaction": "B_Si–O_N(0) + e⁻ → B_Si–O_N(-1)", "centre": "neutral", "energy_released_eV": {"HSE06": 0.14, "DD-r²SCAN": 0.81, "HISS": 0.39, "r²SCAN": 0.11}, "barrier_on_the_curves_eV": {"DD-r²SCAN": 0.01}, "Marcus's_barrier_eV": {"HSE06": 0.21, "DD-r²SCAN": 0.04, "HISS": 0.15}, "absorbed_light_that_frees_the_carrier_eV": {"HSE06": 1.58, "DD-r²SCAN": 2.43, "HISS": 2.02, "r²SCAN": 1.55}, "direct_multiphonon_cross_section_at_300_K_cm²": {"HSE06": 5.6e-17, "DD-r²SCAN": 2.1e-14, "HISS": 5.2e-16, "r²SCAN": 2.7e-17}, "its_range_among_the_hybrids_in_decades": 2.6, "in_HSE06": {"coupling_eV_per_u½Å": 0.074, "coupling_taken_at": "B_Si–O_N(-1)", "Sommerfeld_factor_at_300_K": 1.0, "coefficient_at_300_K_cm³_per_s": 7.7e-10, "cross_section_cm²": {"150 K": 2.3e-17, "450 K": 1.4e-16}, "its_activation_energy_near_300_K_eV": 0.06}}, "hole_capture": {"reaction": "B_Si–O_N(-1) + h⁺ → B_Si–O_N(0)", "centre": "attractive", "energy_released_eV": {"HSE06": 5.62, "DD-r²SCAN": 6.15, "HISS": 6.23, "r²SCAN": 4.88}, "barrier_on_the_curves_eV": {"HSE06": "over 2.5", "DD-r²SCAN": "over 2.5", "HISS": "over 2.5"}, "Marcus's_barrier_eV": {"HSE06": "over 2.5", "DD-r²SCAN": "over 2.5", "HISS": "over 2.5"}, "emitted_light_eV": {"HSE06": 4.19, "DD-r²SCAN": 4.52, "HISS": 4.61, "r²SCAN": 3.44}, "its_width_at_0_K_eV": {"HSE06": 0.87, "DD-r²SCAN": 0.92, "HISS": 0.93, "r²SCAN": 0.86}, "doubts_on_the_cross_section": "In HSE06 the capture releases over three times its relaxation energy, where one vibration gives far too little, and other routes usually take over. An attractive centre often captures much faster through its hydrogen-like states.", "direct_multiphonon_cross_section_at_300_K_cm²": {"HSE06": "under 1e-24", "DD-r²SCAN": "under 1e-24", "HISS": "under 1e-24", "r²SCAN": "under 1e-24"}, "in_HSE06": {"coupling_eV_per_u½Å": 0.05, "coupling_taken_at": "B_Si–O_N(-1)", "Sommerfeld_factor_at_300_K": 21.0}}, "agreement_between_methods": {"the_level_lies": {"in the gap's upper half": "HSE06, DD-r²SCAN, HISS and r²SCAN"}, "the_lower_barrier_on_the_curves_is": {"the electron's": "HSE06, DD-r²SCAN, HISS and r²SCAN"}, "the_electron's_capture_is": {"not inverted": "HSE06, DD-r²SCAN, HISS and r²SCAN"}, "the_hole's_capture_is": {"inverted": "HSE06, DD-r²SCAN, HISS and r²SCAN"}, "range_of_λ_among_the_hybrids_as_percent_of_its_mean": 14}, "atoms_in_HSE06": {"orbital_that_takes_the_carrier": "By Löwdin's projections at x = 0.5 and one k-point, which can make like atoms differ, it has 54% on B1 (mostly p), and 5% on the half of the atoms that is furthest from the defect.", "bonds_and_near_distances_that_change_most_Å_from_0_to_-1": ["N3–B1 1.502 → 1.584", "N2–B1 1.503 → 1.584", "N1–B1 1.470 → 1.526", "N2–Si5 1.760 → 1.721", "Si4–N3 1.760 → 1.721", "Si3–N1 1.754 → 1.720"], "columns": "atom | place at x = 0, in Å from the defect's middle | move to x = 1, in Å | moments at x = 0 and 1, in μB | Bader charges likewise", "nearest_atoms": ["B1 | -1.05 0.73 0.00 | -0.31 0.15 0.00 | 0.00 0.45 | 2.29 1.67", "O1 | 1.05 -0.73 0.00 | 0.01 -0.01 0.00 | 0.00 0.00 | -1.69 -1.69", "N1 | -1.91 -0.46 0.00 | 0.02 -0.09 0.00 | 0.00 0.07 | -2.35 -2.38", "N2 | -0.69 1.36 1.31 | -0.01 0.03 0.03 | 0.00 0.06 | -2.34 -2.35", "N3 | -0.69 1.36 -1.31 | -0.01 0.03 -0.03 | 0.00 0.06 | -2.34 -2.35", "Si1 | 0.71 -2.34 0.00 | -0.01 0.01 0.00 | 0.00 0.01 | 3.23 3.23", "Si2 | 2.50 0.06 0.00 | -0.01 0.00 0.00 | 0.00 0.00 | 3.22 3.23", "Si3 | -2.71 -1.05 1.44 | 0.01 -0.01 -0.02 | 0.00 0.03 | 3.19 3.18", "Si4 | -0.54 0.44 -2.81 | 0.00 0.02 0.02 | 0.00 0.03 | 3.18 3.17", "Si5 | -0.54 0.44 2.81 | 0.00 0.02 -0.02 | 0.00 0.03 | 3.18 3.17", "N4 | -1.56 3.63 0.00 | 0.04 0.07 0.00 | 0.00 0.03 | -2.40 -2.40"]}, "curves_in_HSE06": {"columns": "x | Q in u½Å | the cell's energy in eV above its own minimum, of B_Si–O_N(0) | of B_Si–O_N(-1). Brackets mark a point that the curve leaves out, as one charge's electrons are changing their state there or before it, and a dash one that wasn't obtained.", "points": ["-1.58 | -2.13 | 2.577 | –", "-1.14 | -1.53 | 1.384 | –", "-0.73 | -0.98 | 0.588 | (1.177)", "-0.34 | -0.46 | 0.134 | (0.708)", "0.00 | 0.00 | 0.000 | (0.475)", "0.25 | 0.34 | 0.075 | 0.330", "0.50 | 0.67 | 0.303 | 0.176", "0.75 | 1.01 | 0.688 | 0.051", "1.00 | 1.35 | 1.230 | 0.000", "1.43 | 1.92 | 2.511 | 0.186", "1.76 | 2.37 | 3.768 | 0.612", "2.14 | 2.87 | 5.410 | 1.392", "2.55 | 3.43 | 7.393 | 2.571"]}, "host_crystal": {"primitive_cell_Å": ["0.0000 0.0000 -2.9061", "3.8027 -6.5865 0.0000", "-7.6055 0.0000 0.0000"], "supercell_matrix": [[0, 2, 1], [0, 1, -1], [-4, -1, 0]], "nearest_image_Å": 13.2, "means_over_directions_in_r²SCAN": {"optical_permittivity": 4.02, "static_permittivity": 7.75, "mean_longitudinal_optical_phonon_meV": 130}, "masses_of_one_band_and_valley_in_HSE06": {"electron": {"density_of_states": 0.71, "harmonic_mean": 0.47}, "hole": {"density_of_states": 1.0, "harmonic_mean": 0.96}}}, "notes_on_the_results": {"notes_with_values_in_HSE06_unless_they_name_another_method": ["B_Si–O_N(-1) is never the lowest charge (a negative U), by at least 0.53 eV: 0 and -2 are equal at 5.08 eV from the valence band's edge, though their lowest states and its own aren't all on one kind of site.", "When the lowest B_Si–O_N(-1) was given a hole, it relaxed to a state 0.64 eV above the lowest B_Si–O_N(0), which lies on site 1 of N's 2 kinds (3 Si at a mean 1.73 Å in the crystal).", "In HISS the relaxation energy of B_Si–O_N(-1) is from a calculated point that the curves leave out, where the carrier has partly spread. The extended curve passes above it, at 0.98 eV, since the spreading lowers that point and the extension can overshoot.", "In r²SCAN the relaxation energy of B_Si–O_N(-1) is from a calculated point that the curves leave out, where the carrier has partly spread. The extended curve passes above it, at 0.76 eV, since the spreading lowers that point and the extension can overshoot."]}, "run_times": ["HSE06 relaxation and search for lower electronic states in our DFT code, 4 runs (168 atoms): 18 to 29 s each on one H100.", "HSE06 in our DFT code: both charges' relaxations, the points of both curves, and the searches for lower electronic states (168 atoms): 148 s on one H100.", "HSE06 relaxation of the perfect supercell, and band edges in the primitive cell, in our DFT code (168 atoms): 12 s on one H200.", "HSE06 electron–phonon couplings with the band edges in our DFT code (168 atoms): 103 s on one H100.", "DD-r²SCAN in our DFT code: both charges' relaxations, the points of both curves, and the searches for lower electronic states (168 atoms): 192 s on one H100.", "DD-r²SCAN relaxation of the perfect supercell, and band edges in the primitive cell, in our DFT code (168 atoms): 16 s on one H200.", "HISS in our DFT code: both charges' relaxations, the points of both curves, and the searches for lower electronic states (168 atoms): 173 s on one H100.", "HISS relaxation of the perfect supercell, and band edges in the primitive cell, in our DFT code (168 atoms): 27 s on one H200.", "r²SCAN in our DFT code: both charges' relaxations, the points of both curves, and the searches for lower electronic states (168 atoms): 581 s on 32 vCPUs (AMD EPYC 9755).", "r²SCAN relaxation of the perfect supercell, and band edges in the primitive cell, in our DFT code (168 atoms): 9 s on 32 vCPUs (AMD EPYC)."]}